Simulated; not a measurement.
{"formula": "AuGa", "space_group": "Pnma", "property": "Seebeck coefficient against doping and temperature", "of": {"carriers": "electrons"}, "method": {"name": "Boltzmann equation at a constant relaxation time, on HSE06's bands with spin–orbit coupling, as our own script fitted them to its levels and r²SCAN's", "program": "The DFT code and BoltzTraP2 26.3.1", "known_error": "In our tests on five undoped semimetals at 300 K, it had the wrong sign in two, and missed the measured coefficients by 8 to 79 μV/K, while it gave another, Fe₂VAl, a false gap of about 1 eV. In later tests with the DFT code on ScAs and WSi₂, whose bands overlap by over 1 eV, it had the right signs, and missed their small coefficients by up to 7 μV/K. Our only test on a doped crystal whose bands overlap by over 0.1 eV in r²SCAN was Cu₃SbSe₄, which is really a semiconductor, and there it missed measured coefficients by up to 370 μV/K."}, "notes": ["Each mass is that of one parabolic band with as many electrons and the same conductivity or Seebeck coefficient. Those are of the electrons alone, and count the undoped crystal's own among them.", "The values without an axis are for grains of all orientations side by side.", "While one sign of carrier conducts, the coefficient depends on how the relaxation time changes with energy, and not on its length. The second set of values has scattering in proportion to the density of states, which in doped crystals missed measurements by more, nearly always falling short, and sometimes had the wrong sign. Among undoped semimetals it had the measured sign in CoSi, NbP, NbAs, TaAs and ScAs, but on r²SCAN's bands not in Fe₂VAl.", "Doping only moves the Fermi level in the static crystal's bands, which is crude at 10²¹ per cm³. Phonon drag and polarons are left out, and whether the crystal can be so doped or so heated isn't calculated."], "caution": "Some of these results are doubtful; see the notes after them.", "values": {"seebeck_coefficient_microvolt_per_K": null}, "structure": {"cell": {"a": 6.117, "b": 3.659, "c": 6.343}, "sites": [["Au", "4c", 0.0047, 0.25, 0.1883], ["Ga", "4c", 0.1788, 0.25, 0.5761]], "relaxed_in": "r²SCAN", "starting_structure": "a measured one from the Crystallography Open Database"}, "ground_state": {"method": "r²SCAN", "program": "dft", "energy_above_hull_meV_per_atom": 0, "magnetic_order": "none"}, "notes_on_the_results": {"notes": ["The interpolation misses further points by about 25 meV and puts a band edge 47 meV beyond every calculated level, which is more than our check allows. So the figures are only a guide, and aren't counted as this crystal's values.", "The bands are r²SCAN's, corrected by a fit to HSE06's own levels at 54 k-points. Near the edges the fit misses a point that is left out of it by about 12 meV, on average.", "The bands have an overlap of 2.95 eV, against an overlap of 2.52 eV in r²SCAN with spin–orbit coupling. A narrow gap or an overlap can change much with the method, and these results with it.", "Within 0.3 eV of their bottom, the conduction bands have minima at a point near k = (0, 0.47, 0) (2 valleys) and at the zone-boundary point k = (0, 0.5, 0) (one valley, 0.08 eV higher). Here k is in the reciprocal axes of the conventional cell. Valleys with a barrier of under 15 meV between them count as one.", "BoltzTraP2 interpolated the bands from 816 k-points that symmetry leaves distinct, and misses further points in and around the overlap by about 25 meV.", "If the real crystal has a gap, even HSE06 may leave it too narrow or closed, since the structure was relaxed without one, which can move the bonds that set it.", "The undoped crystal's own electrons and holes change the coefficient by 10 μV/K or more up to 10²¹ per cm³ at 300 K, up to 10²¹ at 600 K and up to 10²¹ at 900 K, and the second set's often at heavier doping and lower temperature too. Those values hang on the overlap, and on giving electrons and holes the same relaxation time.", "The undoped values hang on the overlap, and the coefficient above all on the assumption that electrons and holes have the same relaxation time. At 300, 600 and 900 K the two sets disagree even in its sign, so the bands alone don't settle it.", "The highest power factor is sought among the dopings of 10¹⁷ to 10²¹ per cm³ that give the coefficient the carriers' own sign, and leave the Fermi level within 0.5 eV of the overlap. At 300, 600 and 900 K its coefficient is under 100 μV/K in size, so the carriers' own conduction of heat would leave a poor thermoelectric.", "The remaining notes are on the crystal's structure and ground state.", "Its cell's b ends 7% longer than in the measured structure from which it began, which is beyond the usual error."]}, "run_times": {"this_property": ["r²SCAN+SOC single point with band energies, 14 runs (8 atoms, 360 k-points): from 14 s (bands at 3 k-points) to 28 s (bands at 85 k-points) on 16 vCPUs (AMD EPYC), summing to 5.3 min.", "Gaussian-process model of a hybrid's correction to the bands, 4 runs: 1 s each on 4 vCPUs (Intel Xeon), summing to 4 s.", "HSE06+SOC single point with band energies, 4 runs (8 atoms, 45 k-points, light settings): from 61 s (bands at 9 k-points) to 75 s (bands at 12 k-points) on 16 vCPUs (AMD EPYC), summing to 4.5 min.", "BoltzTraP2, band interpolation and Boltzmann transport (8 atoms, 10 bands, 816 irreducible k-points): 26 s on 4 vCPUs (Intel Xeon).", "BoltzTraP2, band interpolation and search for valleys (8 atoms, 10 bands, 816 irreducible k-points): 21 s on 4 vCPUs (Intel Xeon).", "Together these used 2.7 vCPU-hours."]}}